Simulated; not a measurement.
{"formula": "PmTm3S6", "space_group": "P2_1/m", "property": "relaxed structure and formation energy", "method": {"name": "r²SCAN", "program": "our DFT code", "known_error": "On compounds of trivalent lanthanides with 4f in the core in our tests, it missed measured volumes by 1.5% and five formation enthalpies by 0.1 eV per atom on average. Its competing phases and elements may have used any of our builds. Put on one zero, their energies agreed within 0.13 meV per atom in nine of ten, but about one magnetic run in fifty ended in another state."}, "notes": ["A learned potential took the relaxation's first steps, and DFT finished it. No distortion of lower symmetry was looked for, except any that an order of spins or orbitals brings, so the crystal may be unstable against one.", "The hull is built from a list of measured and predicted phases of these elements, in the same method. Most of those were relaxed by a learned potential and then loosely by DFT, which in a few left the potential's cell as it was.", "The density takes Pm's mass number as 145.", "A label such as Tm1 counts that element's sites, in the structure's order.", "The formation energy is relative to double hcp Pm, hcp Tm (taken without spin, though weak 5d moments would lower that metal by about 25 meV per atom in r²SCAN with 4f frozen) and orthorhombic S₈.", "Our list of phases has no other structure of this formula, so none was compared.", "Pm and Tm are calculated as trivalent, with their 4f electrons held in the core, so those moments and levels are left out. Their PAW files are pslibrary's, regenerated with an added f projector that was set by agreement with VASP.", "Holding 4f in the core leaves false steps in formation energy from one lanthanide to the next. The energy above the hull mostly cancels these steps. A frozen 4f shell overstates the lanthanides' contraction. In our r²SCAN tests against measured cells, insulators' volumes were typically 2% too large with Pr or Nd and 1 to 2% too small with Dy to Tm, against 0.5% too large with Y, La or Lu. Tm's empty 4f level may really lie below the conduction band, and narrow the gap.", "Promethium has no stable isotope, so this crystal is radioactive.", "The gap in r²SCAN is typically 20 to 30% too narrow, by our tests."], "values": {"formation_energy_eV_per_atom": -2.42, "energy_above_hull_meV_per_atom": 0, "band_gap_eV": 1.34, "gap_is_direct": true, "least_direct_gap_eV": 1.34, "density_g_per_cm3": 6.16, "volume_Å3_per_atom": 22.77, "magnetic_order_without_4f_moments": "none", "dimensions_of_bonding": 3, "is_polar": false, "nearest_neighbours_Å": {"Tm–S": 2.62, "Pm–S": 2.87}, "neighbours": {"Pm": "8 S at 2.87 to 3.01 Å", "Tm1 and Tm2": "6 S at 2.62 to 2.75 Å [TmS₆ octahedron, angles 83 to 98°]", "Tm3": "7 S at 2.65 to 2.88 Å", "S1": "3 Pm (2 at 2.87 and 1 at 2.93 Å) and 2 Tm at 2.88 Å", "S2 and S3": "4 Tm at 2.63 to 2.87 Å", "S4": "3 Tm (2 at 2.73 and 1 at 2.82 Å) and 2 Pm at 3.00 Å", "S5": "3 Tm (2 at 2.62 and 1 at 2.68 Å) and 1 Pm at 2.95 Å", "S6": "3 Tm (1 at 2.68 and 2 at 2.75 Å) and 2 Pm at 3.01 Å"}, "shortest_distances_of_other_pairs_Å": {"Pm–Tm": 3.91, "Pm–Pm": 3.93, "Tm–Tm": 3.93}, "lowest_mixture_of_other_formulas": [{"formula": "Tm2S3", "space_group": "Ia-3", "share_of_atoms": 0.5, "formation_energy_eV_per_atom": -2.407, "structure_is_from": "the Materials Project"}, {"formula": "PmTmS3", "space_group": "P2_1/m", "share_of_atoms": 0.5, "formation_energy_eV_per_atom": -2.408, "structure_is_by_analogy": true}], "energy_above_that_mixture_meV_per_atom": -12}, "structure": {"cell": {"a": 10.942, "b": 3.927, "c": 11.203, "beta": 108.91}, "sites": [["Pm", "2e", 0.0487, 0.25, 0.1951], ["Tm", "2e", 0.1614, 0.25, 0.5866], ["Tm", "2e", 0.4405, 0.25, 0.3328], ["Tm", "2e", 0.6804, 0.25, 0.0018], ["S", "2e", 0.118, 0.25, 0.9636], ["S", "2e", 0.3945, 0.25, 0.5588], ["S", "2e", 0.4775, 0.25, 0.112], ["S", "2e", 0.7351, 0.25, 0.7721], ["S", "2e", 0.8029, 0.25, 0.2512], ["S", "2e", 0.9184, 0.25, 0.5934]], "relaxed_in": "r²SCAN", "before_relaxation": {"source": "a calculated one from the Alexandria database", "space_group": "P2_1/m", "cell": {"a": 10.975, "b": 3.94, "c": 11.235, "beta": 108.85}, "sites": [["Pm", "2e", 0.0482, 0.25, 0.1946], ["Tm", "2e", 0.1609, 0.25, 0.5864], ["Tm", "2e", 0.4397, 0.25, 0.3327], ["Tm", "2e", 0.6807, 0.25, 0.0016], ["S", "2e", 0.1174, 0.25, 0.9636], ["S", "2e", 0.3951, 0.25, 0.5595], ["S", "2e", 0.4775, 0.25, 0.1118], ["S", "2e", 0.7365, 0.25, 0.7726], ["S", "2e", 0.8035, 0.25, 0.251], ["S", "2e", 0.9181, 0.25, 0.594]]}}, "notes_on_the_results": {"notes": ["Through its 8 S, Pm shares faces with 2 Pm and 1 Tm, edges with 2 Pm and 6 Tm, and corners with 6 Tm. Through its 6 S, Tm1 shares edges with 3 Pm and 4 Tm, and corners with 2 Pm and 5 Tm (Tm–S–Tm 118 to 129°). Through its 6 S, Tm2 shares edges with 1 Pm and 6 Tm, and corners with 2 Pm and 4 Tm (Tm–S–Tm 118 to 141°). Through its 7 S, Tm3 shares a face with 1 Pm, edges with 2 Pm and 6 Tm, and corners with 2 Pm and 3 Tm.", "The relaxed crystal is itself among the listed phases, one built by analogy with a form of CeTm₃S₆.", "No moments survive from a start with parallel spins.", "The band gap is direct, at Γ."]}, "run_times": {"relaxation_and_ground_state": ["The learned potential PET-OMat, first guess at the structure, which DFT may not use (20 atoms): 6 s on 4 vCPUs (AMD EPYC).", "Our DFT code, r²SCAN single point (20 atoms, 24 k-points, spin-polarised): 42 s on 4 vCPUs (Intel Xeon).", "Our DFT code, r²SCAN single point (20 atoms, 90 k-points): 14 s on 16 vCPUs (Intel Xeon).", "Our DFT code, r²SCAN relaxation (20 atoms, 24 k-points, 6 steps): 13 s on 16 vCPUs (Intel Xeon).", "Our DFT code, r²SCAN single point with band energies (20 atoms, 24 k-points, bands at 57 k-points): 12 s on 16 vCPUs (Intel Xeon).", "Our DFT code, r²SCAN single point with band energies (20 atoms, 24 k-points, bands at 5 k-points): 27 s on 4 vCPUs (Intel Xeon).", "Together these used 15 vCPU-minutes."]}}